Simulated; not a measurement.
{"formula": "Eu3Ga4Ge6", "space_group": "C2/m", "property": "electric field gradients and quadrupole couplings", "method": {"name": "r²SCAN", "program": "dft", "known_error": "In our tests on 74 crystals, none a known magnet or with a U, 83 quadrupole couplings lay typically 10% from the measured ones, but small ones can be far off, and in four salts with nearly degenerate d orbitals Fe's Mössbauer splittings were mostly 1.6 to 3 times too large."}, "notes": ["The gradients are for atoms at rest. Vzz is the tensor's principal value of largest size. A coupling is the size of eQVzz/h, for the isotope's tabulated quadrupole moment Q (Stone, IAEA, INDC(NDS)-0833, 2021). A site's number counts its element's sites in the structure's order.", "Spin–orbit coupling is left out, which can move the gradients at and beside Eu. In our tests it moved some heavy elements' by next to nothing, and Bi's in Bi₂Se₃ by over half.", "We haven't compared a gradient at Eu with measurement, so the known error doesn't cover it.", "The gradients are those of the magnetic state, whose order, uneven filling of the orbitals or slight distortion can give a site a gradient or an asymmetry that the structure's symmetry forbids. Where it makes a site's atoms differ, the largest is given. An NQR line leaves out the hyperfine field of that order, which would split it.", "The remaining notes are on the crystal's structure and ground state.", "r²SCAN puts Eu's filled 4f levels too high, which narrows the gap of a compound of divalent Eu or closes it, and its volume can be 5% too small.", "r²SCAN can choose the wrong magnetic order in a metal."], "caution": "Some of these results are doubtful; see the notes after them.", "structure": {"cell": {"a": 24.106, "b": 4.314, "c": 10.915, "beta": 91.51}, "sites": [["Eu", "4i", 0.0228, 0, 0.3343], ["Eu", "4i", 0.144, 0, 0.6014], ["Eu", "4i", 0.3258, 0, 0.9554], ["Ga", "4i", 0.0767, 0, 0.0845], ["Ga", "4i", 0.2586, 0, 0.2429], ["Ga", "4i", 0.3616, 0, 0.6201], ["Ga", "4i", 0.4341, 0, 0.2256], ["Ge", "4i", 0.1055, 0, 0.8651], ["Ge", "4i", 0.1521, 0, 0.2615], ["Ge", "4i", 0.2093, 0, 0.8552], ["Ge", "4i", 0.2734, 0, 0.4734], ["Ge", "4i", 0.4471, 0, 0.4645], ["Ge", "4i", 0.4765, 0, 0.8971]], "relaxed_in": "r²SCAN", "starting_structure": "a measured one from the Crystallography Open Database"}, "values": {"sites": {"Eu1": {"Vzz_1e21_V_per_m2": -5.4, "asymmetry": 0.37, "isotope": "151Eu", "quadrupole_coupling_size_MHz": 118, "highest_NQR_line_MHz": 34.5}, "Eu2": {"Vzz_1e21_V_per_m2": -5.52, "asymmetry": 0.2, "isotope": "151Eu", "quadrupole_coupling_size_MHz": 120, "highest_NQR_line_MHz": 35.9}, "Eu3": {"Vzz_1e21_V_per_m2": 5.18, "asymmetry": 0.33, "isotope": "151Eu", "quadrupole_coupling_size_MHz": 113, "highest_NQR_line_MHz": 33.3}, "Ga1": {"Vzz_1e21_V_per_m2": 3.63, "asymmetry": 0.02, "Vzz_axis": "towards a neighbouring Ge", "isotope": "69Ga", "quadrupole_coupling_size_MHz": 15.0, "highest_NQR_line_MHz": 7.51}, "Ga2": {"Vzz_1e21_V_per_m2": 2.11, "asymmetry": 0.25, "Vzz_axis": "at 65° to its shortest bond (to Ge)", "isotope": "69Ga", "quadrupole_coupling_size_MHz": 8.72, "highest_NQR_line_MHz": 4.41}, "Ga3": {"Vzz_1e21_V_per_m2": 5.33, "asymmetry": 0.73, "Vzz_axis": "at 73° to its shortest bond (to Ge)", "isotope": "69Ga", "quadrupole_coupling_size_MHz": 22.0, "highest_NQR_line_MHz": 12.0}, "Ga4": {"Vzz_1e21_V_per_m2": 2.58, "asymmetry": 0.76, "Vzz_axis": "towards a neighbouring Ge", "isotope": "69Ga", "quadrupole_coupling_size_MHz": 10.7, "highest_NQR_line_MHz": 5.81}, "Ge1": {"Vzz_1e21_V_per_m2": 4.46, "asymmetry": 0.82, "isotope": "73Ge", "quadrupole_coupling_size_MHz": 21.1, "highest_NQR_line_MHz": 3.32}, "Ge2": {"Vzz_1e21_V_per_m2": -2.19, "asymmetry": 0.04, "isotope": "73Ge", "quadrupole_coupling_size_MHz": 10.4, "highest_NQR_line_MHz": 1.73}, "Ge3": {"Vzz_1e21_V_per_m2": -10.5, "asymmetry": 0.36, "isotope": "73Ge", "quadrupole_coupling_size_MHz": 49.8, "highest_NQR_line_MHz": 8.21}, "Ge4": {"Vzz_1e21_V_per_m2": 3.14, "asymmetry": 0.91, "isotope": "73Ge", "quadrupole_coupling_size_MHz": 14.9, "highest_NQR_line_MHz": 2.3}, "Ge5": {"Vzz_1e21_V_per_m2": -15.6, "asymmetry": 0.42, "isotope": "73Ge", "quadrupole_coupling_size_MHz": 74.0, "highest_NQR_line_MHz": 12.1}, "Ge6": {"Vzz_1e21_V_per_m2": -1.48, "asymmetry": 0.67, "isotope": "73Ge", "quadrupole_coupling_size_MHz": 7.02, "highest_NQR_line_MHz": 1.13}}}, "ground_state": {"method": "r²SCAN", "program": "dft", "energy_above_hull_meV_per_atom": 0, "magnetic_order": "ferromagnetic", "kind_of_order_is_decided_in_this_method": false}, "notes_on_the_results": {"notes": ["By Löwdin's projections, Ga1's p orbital along the axis of Vzz holds 0.63 electrons, and the two across it 0.73 each on average; Ga3's p orbital along the axis of Vzz holds 0.60 electrons, and the two across it 0.70 each on average; Ga4's p orbital along the axis of Vzz holds 0.64 electrons, and the two across it 0.70 each on average. These counts move charge from anions to cations, so they compare only between sites with like neighbours, and to about 0.03 electron. In our tests an imbalance of under 0.2 electron followed the gradient poorly.", "At Eu1, Eu2, Eu3, Ge1, Ge2, Ge3, Ge4, Ge5 and Ge6, a coarser mesh of k-points may change the gradient by up to a quarter, or by 0.04 × 10²¹ V/m² where it is small.", "Where the asymmetry is near 1, Vzz's sign and axis say little.", "The remaining notes are on the crystal's structure and ground state.", "The magnetic order is undecided, since the lowest states are too close to rank with confidence."]}, "run_times": {"this_property": ["r²SCAN single point with electric field gradients, 2 runs (26 atoms, spin-polarised): 2.7 min (120 k-points) and 3.6 min (192 k-points) on 16 vCPUs (AMD EPYC).", "r²SCAN single point (26 atoms, 192 k-points, spin-polarised): 4.4 min on 16 vCPUs (AMD EPYC).", "Together these used 2.8 vCPU-hours."]}}